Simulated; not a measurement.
{"material": "amorphous SiO₂/largely crystalline HfO₂ with an oxide layer of 75% P and 25% Nb", "family": "dipole layers between amorphous silica and largely crystalline hafnia", "design": {"dopant": "Nb", "codopant": "P", "share": 75}, "added_cations_1e14_per_cm2": {"Nb": 1.81, "P": 5.44}, "method": "Learned potentials made this structure. NEP89 quenched the two films, and PET-MAD relaxed them, and then, with every mass set to 25 u, melted the middle of the stack at 5000 K, held it at 3200 K for 4.5 ps, cooled it to 1400 K in 9 ps and then to 100 K, and relaxed it. r²SCAN at 500 eV (PAW, Γ point, dipole correction) then relaxed it for up to 12 steps, towards 0.12 eV/Å. Atoms tagged 0 stayed where the potentials put them, and those tagged 2 moved as one body. The undoped stacks' and crystalline oxides' values were calculated beforehand in the DFT code, with the same PAW files. A threshold shift is the vacuum step of a blank, which is the same stack with a layer of HfO₂, less this stack's. Each film's order is measured by the strongest Bragg peak of its outermost 12 cations, which is 1 in a perfect crystal. With only that many atoms, even a glass has a sizeable peak by chance. They are mostly atoms that are held during the melt, so either film can be less ordered nearer the layer. A cell counts only if a chain of bonds to oxygen joins the silica to the hafnia. By our own rule, a bond is within 1.25 times the sum of two covalent radii, or 3.1 Å for Ag, Cd, Hg, Tl, Pb, Bi and Po. This test wasn't applied to the blank's cells, or to those of the check against measurements. In trials with P alone, no chain of bonds joined the silica to the hafnia in 3 of 16 cells. The shift of such a cell is that of two separate faces with the oxide between them, and not of a bonded gate stack.", "check_against_measurements": "This method missed its check: for six elements, differences between mean shifts were 0.32 V off, where 0.25 was allowed and predicting no change gives 0.44. That supports a large change's direction, and not its size. The other quantities are unchecked. No measured shift was compared for Nb. No measured shift was compared for P.", "limits": "There is no silicon channel, gate metal or fixed charge, and the layer was put at the interface by hand. The potentials have no explicit long-range electrostatics. PET-MAD's energies favour large dipoles more than r²SCAN's do, so it probably exaggerates differences between layers. The slab's free faces can set its gap. The melt's height is fixed by an assumed volume for each oxide, which the added thickness mostly repeats.", "zero_of_the_shifts": "The blank only adds HfO₂ to HfO₂, which should shift nothing, yet its vacuum step lies 0.26 ± 0.05 V from that of the stack with no layer, for an unknown cause. So the zero of these shifts is unsure by about that much, and those from the blank were mostly more negative than the measured ones.", "threshold_shift_of_all_cells_V": {"mean": -0.595, "standard_error": 0.086, "cells": 114, "mean_from_the_stack_with_no_layer": -0.318}, "r2SCAN": {"vacuum_step_hafnia_less_silica_eV": 0.284, "slab_gap_eV": 2.629, "highest_filled_state_shares": {"Si": 0.0, "O": 0.95, "Hf": 0.05, "P": 0.0, "Nb": 0.0}, "lowest_empty_state_shares": {"Si": 0.01, "O": 0.32, "Hf": 0.02, "P": 0.01, "Nb": 0.63}, "threshold_shift_V": -1.792, "largest_force_left_eV_per_angstrom": 0.1, "dopants": {"Nb": {"effective_coordination_number": 5.16, "oxygen_bond_angstrom": 1.945, "share_of_its_oxygens_on_Si": 0.5, "share_of_its_oxygens_on_Hf": 0.3}, "P": {"effective_coordination_number": 3.92, "oxygen_bond_angstrom": 1.533, "share_of_its_oxygens_on_Si": 0.22, "share_of_its_oxygens_on_Hf": 0.61}}, "strongest_Bragg_peak_of_the_outermost": {"Hf": 1.0, "Si": 0.7}, "fewest_bonds_to_cut_to_part_the_films": 6, "Si_O_Si_bridges": 42, "oxygens_on_one_Si": 12, "O_O_bonds": 0}, "structure_from_the_learned_potentials": {"cell_angstrom": [10.5, 10.5, 30.0], "elements": "Si O O O O O O Si O Si O O Si O Si Si O O O O O O O Si O Si Si Si O Si O O Si O Si O O O Si Si O O O O O O Si Si O O O O O O Si Si O O O O O Si Si O O O O Si O Si O Si O Hf Hf O Hf Hf Hf O O Hf Hf O O Hf Hf O Hf O O O O O O O Hf O Hf Hf O O O Hf O O O O O O Hf O O Hf O O O Hf O O O Hf O O O Hf O Hf O O O O O O O Hf Hf O Hf Hf O O O O O P O O Nb P Nb O O O P O O P P O O O O O O O O O O O P O", "tags": "0001010101010001011001101010100111000001011010011110001100101100101111101222212122212212112121222111122122112211111112222221122111212121122121111111111111111111111111111111", "positions_angstrom": [[4.192, 7.309, 6.161], [10.113, 2.678, 6.837], [5.676, 0.878, 5.039], [4.068, 4.647, 12.092], [7.445, 2.252, 6.544], [4.922, 7.196, 12.814], [2.158, 2.069, 6.315], [5.697, 8.146, 11.767], [2.629, 6.923, 5.933], [2.864, 3.151, 14.513], [1.363, 6.406, 8.261], [2.406, 5.204, 10.318], [7.486, 5.762, 8.495], [6.693, 7.176, 8.382], [5.198, 10.013, 5.858], [8.425, 0.305, 9.65], [8.448, 8.192, 6.294], [7.611, 5.249, 10.007], [0.708, 5.944, 12.727], [10.499, 6.681, 5.894], [5.989, 3.708, 5.171], [3.93, 3.238, 9.855], [0.01, 8.795, 12.44], [3.377, 1.341, 7.111], [10.33, 3.43, 11.886], [1.363, 6.176, 6.634], [0.914, 2.279, 12.228], [5.959, 2.256, 5.921], [5.906, 9.611, 12.416], [1.162, 3.162, 6.997], [6.44, 9.789, 6.879], [8.824, 5.575, 12.316], [1.303, 6.235, 9.84], [9.772, 10.384, 10.554], [8.837, 1.728, 7.141], [5.156, 6.067, 5.801], [8.263, 9.516, 8.697], [6.666, 4.734, 7.541], [5.213, 7.354, 8.999], [10.219, 5.038, 11.79], [4.788, 8.552, 5.255], [5.976, 1.462, 15.681], [4.844, 5.856, 9.686], [4.737, 2.256, 7.021], [7.226, 0.628, 10.677], [1.644, 3.34, 8.552], [6.424, 5.077, 5.947], [6.965, 0.307, 12.257], [8.063, 7.354, 16.673], [6.468, 1.592, 13.054], [3.145, 4.796, 14.495], [8.926, 6.031, 7.812], [8.643, 1.626, 8.749], [3.774, 10.405, 6.527], [5.643, 2.216, 14.342], [7.496, 5.883, 11.493], [4.245, 7.67, 7.758], [7.83, 5.786, 5.446], [5.056, 8.362, 10.261], [1.404, 4.589, 6.31], [1.521, 7.553, 10.822], [1.157, 7.519, 12.424], [8.938, 6.659, 6.301], [8.978, 0.225, 6.529], [1.606, 2.788, 13.571], [2.813, 1.052, 8.608], [10.401, 5.542, 10.262], [2.561, 2.402, 9.53], [1.829, 2.001, 10.928], [3.932, 4.756, 10.486], [7.163, 7.467, 11.452], [8.029, 9.513, 7.087], [9.993, 0.716, 16.904], [9.611, 1.543, 24.535], [4.364, 9.376, 23.434], [0.865, 7.937, 24.958], [6.112, 1.541, 24.535], [5.656, 2.36, 20.281], [9.611, 6.792, 24.534], [4.025, 10.192, 18.919], [2.613, 8.26, 23.141], [7.861, 9.379, 23.437], [2.613, 6.789, 24.531], [6.628, 4.011, 19.363], [0.859, 5.497, 24.9], [0.862, 4.126, 23.432], [1.842, 6.451, 15.376], [7.857, 5.499, 24.907], [2.554, 0.11, 20.525], [0.754, 4.145, 21.331], [7.863, 2.691, 24.961], [4.719, 4.106, 21.143], [6.113, 3.012, 23.145], [6.453, 5.132, 12.416], [7.864, 7.94, 24.961], [4.362, 7.938, 24.96], [7.861, 4.129, 23.435], [5.563, 1.793, 18.486], [9.599, 5.306, 20.85], [6.191, 5.564, 20.802], [7.839, 4.422, 21.411], [2.612, 3.009, 23.14], [4.36, 2.688, 24.959], [10.424, 1.457, 18.672], [7.858, 0.25, 24.909], [9.6, 0.29, 22.95], [2.65, 5.331, 19.998], [9.013, 4.879, 18.958], [0.865, 2.688, 24.959], [2.608, 0.285, 22.949], [2.576, 6.922, 20.964], [4.679, 6.957, 21.1], [3.792, 1.765, 20.784], [4.956, 8.464, 19.68], [5.409, 6.281, 15.487], [8.451, 10.116, 12.631], [5.963, 6.575, 18.97], [0.863, 9.376, 23.433], [9.611, 8.264, 23.146], [6.108, 0.289, 22.949], [0.859, 0.247, 24.902], [4.362, 4.127, 23.432], [2.609, 5.535, 22.948], [0.49, 6.86, 20.732], [2.989, 3.278, 18.477], [6.113, 6.789, 24.534], [6.106, 5.538, 22.948], [5.603, 0.286, 17.231], [8.387, 6.96, 20.655], [0.96, 9.367, 21.21], [4.363, 0.246, 24.905], [7.356, 1.342, 20.764], [6.113, 8.262, 23.146], [6.604, 9.85, 19.39], [9.6, 5.539, 22.948], [2.742, 9.395, 17.547], [9.772, 8.402, 20.337], [9.612, 3.013, 23.146], [2.612, 1.54, 24.532], [2.518, 3.427, 20.522], [4.362, 5.496, 24.904], [1.246, 1.792, 20.258], [4.142, 9.46, 21.304], [2.968, 8.006, 19.288], [8.444, 2.623, 18.234], [8.86, 0.093, 16.079], [7.635, 10.242, 16.917], [10.429, 6.817, 16.057], [6.292, 6.756, 17.041], [7.717, 10.473, 20.238], [5.036, 5.367, 13.619], [9.892, 8.089, 18.231], [0.658, 3.095, 17.745], [9.596, 9.091, 15.859], [9.534, 7.827, 16.768], [4.033, 2.181, 13.999], [8.052, 9.405, 21.295], [2.041, 3.593, 17.331], [9.875, 10.139, 12.087], [7.261, 4.816, 17.181], [8.675, 0.746, 14.788], [9.098, 0.013, 19.519], [2.606, 7.743, 16.449], [1.959, 5.045, 16.905], [3.807, 10.466, 16.382], [2.499, 2.776, 16.068], [1.378, 10.437, 18.607], [5.832, 3.837, 14.438], [2.041, 7.713, 13.722], [0.212, 0.815, 12.622], [7.874, 4.026, 18.352], [5.45, 8.432, 17.418]]}, "structure_after_r2SCAN": {"cell_angstrom": [10.5, 10.5, 30.0], "elements": "Si O O O O O O Si O Si O O Si O Si Si O O O O O O O Si O Si Si Si O Si O O Si O Si O O O Si Si O O O O O O Si Si O O O O O O Si Si O O O O O Si Si O O O O Si O Si O Si O Hf Hf O Hf Hf Hf O O Hf Hf O O Hf Hf O Hf O O O O O O O Hf O Hf Hf O O O Hf O O O O O O Hf O O Hf O O O Hf O O O Hf O O O Hf O Hf O O O O O O O Hf Hf O Hf Hf O O O O O P O O Nb P Nb O O O P O O P P O O O O O O O O O O O P O", "tags": "0001010101010001011001101010100111000001011010011110001100101100101111101222212122212212112121222111122122112211111112222221122111212121122121111111111111111111111111111111", "positions_angstrom": [[4.192, 7.309, 6.161], [10.113, 2.678, 6.837], [5.676, 0.878, 5.039], [4.132, 4.637, 12.058], [7.445, 2.252, 6.544], [4.97, 7.225, 12.76], [2.158, 2.069, 6.315], [5.747, 8.182, 11.732], [2.629, 6.923, 5.933], [2.988, 3.205, 14.408], [1.363, 6.406, 8.261], [2.424, 5.201, 10.314], [7.486, 5.762, 8.495], [6.693, 7.176, 8.382], [5.198, 10.013, 5.858], [8.444, 0.304, 9.643], [8.448, 8.192, 6.294], [7.666, 5.26, 9.998], [0.771, 6.052, 12.725], [10.499, 6.681, 5.894], [5.989, 3.708, 5.171], [3.949, 3.245, 9.815], [0.098, 8.867, 12.387], [3.377, 1.341, 7.111], [10.379, 3.52, 11.911], [1.363, 6.176, 6.634], [0.945, 2.346, 12.218], [5.959, 2.256, 5.921], [5.959, 9.633, 12.41], [1.162, 3.162, 6.997], [6.44, 9.789, 6.879], [8.865, 5.67, 12.334], [1.343, 6.257, 9.841], [9.807, 10.427, 10.53], [8.837, 1.728, 7.141], [5.156, 6.067, 5.801], [8.263, 9.516, 8.697], [6.666, 4.734, 7.541], [5.213, 7.354, 8.999], [10.262, 5.129, 11.822], [4.788, 8.552, 5.255], [6.11, 1.553, 15.577], [4.851, 5.863, 9.663], [4.737, 2.256, 7.021], [7.243, 0.609, 10.652], [1.644, 3.34, 8.552], [6.424, 5.077, 5.947], [7.014, 0.326, 12.238], [8.221, 7.48, 16.485], [6.563, 1.655, 12.967], [3.252, 4.852, 14.382], [8.926, 6.031, 7.812], [8.643, 1.626, 8.749], [3.774, 10.405, 6.527], [5.754, 2.297, 14.251], [7.546, 5.921, 11.473], [4.245, 7.67, 7.758], [7.83, 5.786, 5.446], [5.078, 8.391, 10.237], [1.404, 4.589, 6.31], [1.601, 7.6, 10.765], [1.257, 7.606, 12.367], [8.938, 6.659, 6.301], [8.978, 0.225, 6.529], [1.691, 2.82, 13.536], [2.813, 1.052, 8.608], [10.428, 5.621, 10.288], [2.578, 2.414, 9.522], [1.837, 2.038, 10.911], [3.957, 4.753, 10.476], [7.208, 7.505, 11.397], [8.029, 9.513, 7.087], [10.205, 0.788, 16.742], [9.827, 1.724, 24.356], [4.579, 9.558, 23.255], [1.08, 8.119, 24.779], [6.328, 1.723, 24.356], [5.863, 2.466, 20.144], [9.827, 6.974, 24.355], [4.226, 10.303, 18.735], [2.829, 8.441, 22.962], [8.077, 9.561, 23.258], [2.828, 6.971, 24.352], [6.838, 4.102, 19.211], [1.075, 5.678, 24.721], [1.078, 4.307, 23.253], [1.98, 6.546, 15.255], [8.073, 5.68, 24.728], [2.766, 0.256, 20.364], [0.959, 4.316, 21.148], [8.079, 2.873, 24.782], [4.924, 4.238, 20.983], [6.328, 3.193, 22.967], [6.49, 5.141, 12.332], [8.079, 8.122, 24.782], [4.577, 8.119, 24.781], [8.077, 4.31, 23.256], [5.745, 1.89, 18.362], [9.817, 5.488, 20.67], [6.361, 5.67, 20.639], [8.054, 4.628, 21.233], [2.828, 3.191, 22.961], [4.576, 2.87, 24.78], [10.615, 1.568, 18.515], [8.073, 0.431, 24.731], [9.816, 0.472, 22.771], [2.894, 5.466, 19.848], [9.224, 4.969, 18.797], [1.08, 2.869, 24.78], [2.824, 0.467, 22.77], [2.783, 7.052, 20.814], [4.892, 7.106, 20.946], [3.988, 1.906, 20.62], [5.16, 8.589, 19.533], [5.528, 6.349, 15.379], [8.502, 10.128, 12.61], [6.148, 6.668, 18.812], [1.079, 9.557, 23.254], [9.827, 8.445, 22.967], [6.323, 0.47, 22.77], [1.075, 0.428, 24.723], [4.578, 4.308, 23.254], [2.825, 5.716, 22.769], [0.726, 7.025, 20.505], [3.152, 3.403, 18.338], [6.328, 6.971, 24.355], [6.322, 5.72, 22.769], [5.769, 0.369, 17.114], [8.655, 7.153, 20.385], [1.18, 9.533, 21.042], [4.578, 0.428, 24.726], [7.595, 1.476, 20.574], [6.329, 8.444, 22.967], [6.802, 9.972, 19.239], [9.816, 5.72, 22.77], [2.908, 9.49, 17.406], [10.018, 8.57, 20.108], [9.828, 3.195, 22.967], [2.828, 1.722, 24.353], [2.716, 3.572, 20.383], [4.578, 5.677, 24.725], [1.437, 1.94, 20.074], [4.36, 9.616, 21.123], [3.184, 8.136, 19.125], [8.629, 2.726, 18.039], [9.034, 0.241, 15.92], [7.82, 10.373, 16.766], [10.562, 6.955, 15.808], [6.475, 6.841, 16.916], [7.928, 10.597, 20.065], [5.118, 5.422, 13.589], [10.109, 8.257, 17.968], [0.815, 3.203, 17.569], [9.708, 9.227, 15.599], [9.685, 7.975, 16.534], [4.154, 2.25, 13.867], [8.286, 9.55, 21.121], [2.203, 3.699, 17.197], [9.923, 10.193, 12.065], [7.454, 4.934, 17.037], [8.833, 0.964, 14.666], [9.288, 0.122, 19.308], [2.746, 7.826, 16.319], [2.105, 5.145, 16.759], [4.003, 10.505, 16.217], [2.69, 2.852, 15.968], [1.563, 10.557, 18.454], [5.944, 3.906, 14.388], [2.203, 7.826, 13.602], [0.236, 0.883, 12.587], [8.075, 4.129, 18.2], [5.678, 8.531, 17.268]]}, "notes_on_the_results": {"note": "This is one small cell. Its step scatters from cell to cell by 0.6 to 1.2 V, depending on the layer, so only the mean of many is a prediction. A state's shares are as the DFT code divides it among the atoms, and another division would give other shares. In 30 of the 114 cells in the mean, cutting 3 bonds or fewer would part the two films. The other 84 have a mean shift of −0.62 ± 0.10 V."}, "run_times": ["melt and quench of 2 cells with the learned potential PET-MAD, 64 runs (172 atoms): 2,128 to 6,033 s each on 4 vCPUs (AMD EPYC, Intel Xeon).", "r²SCAN relaxation, 127 runs (172 atoms): 105 to 955 s each on 16 vCPUs (AMD EPYC, Intel Xeon).", "HSE06 single point, 3 runs (172 atoms): 422 to 523 s each on 16 vCPUs (AMD EPYC, Intel Xeon)."]}